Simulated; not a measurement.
{"formula": "Bi2MnSe4", "space_group": "C2/m", "property": "altermagnetism and spin splitting", "method": {"name": "r²SCAN+rVV10", "program": "dft", "known_error": "Its classing of a given order agreed with a second analysis for all 137 antiferromagnets in our tests, so it is as sure as the calculated order and structure."}, "notes": ["The values leave out spin–orbit coupling.", "The remaining notes are on the crystal's structure and ground state.", "Without spin–orbit coupling, the gap in r²SCAN+rVV10 of a compound of Pb, Bi or Po can be far wider than the real one, as it is in PbTe and Bi₂Te₃.", "With spin–orbit coupling a gap in r²SCAN+rVV10 is usually too narrow, so it needn't be nearer the real one than the gap without.", "r²SCAN+rVV10 can choose the wrong magnetic order, or give one to a crystal that really has none."], "caution": "The crystal's structure or ground state is in some doubt; see the notes after the results.", "values": {"is_altermagnet": false, "largest_spin_moment_within_a_sphere_μB": 4.38}, "measured": ["Measured: ordered moment 3.45 μB (single crystal, for Mn, 4.2 K, single-crystal neutron diffraction)."], "structure": {"cell": {"a": 13.222, "b": 4.057, "c": 15.273, "beta": 115.55}, "sites": [["Bi", "4i", 0.2201, 0, 0.3714], ["Bi", "4i", 0.3518, 0, 0.1397], ["Mn", "2a", 0, 0, 0], ["Mn", "2c", 0, 0, 0.5], ["Se", "4i", 0.0143, 0, 0.1747], ["Se", "4i", 0.1663, 0, 0.6797], ["Se", "4i", 0.3425, 0, 0.9561], ["Se", "4i", 0.4015, 0, 0.557]], "relaxed_in": "r²SCAN+rVV10", "starting_structure": "a calculated one from the Materials Project"}, "ground_state": {"method": "r²SCAN+rVV10", "program": "dft", "energy_above_hull_meV_per_atom": 1, "magnetic_order": "antiferromagnetic"}, "notes_on_the_results": {"notes": ["In the calculated order, spins are opposed in all of the Mn1–Mn1 pairs at 4.06 Å and in all of the Mn2–Mn2 pairs at 4.06 Å. An element's sites are numbered as they come in the structure. The real crystal's pattern can be another.", "It isn't an altermagnet, since a translation takes one spin's atoms to the other's, which makes the two spins' bands the same at every k-point. None of the orders that were searched is one.", "The remaining notes are on the crystal's structure and ground state.", "The ground state's band edges weren't searched for again with spin–orbit coupling, so its gap with that may be too wide."]}}